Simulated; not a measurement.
{"formula": "La4CS3", "space_group": "P2/c", "property": "orbital make-up of the electronic states", "method": {"name": "r²SCAN, with Löwdin's projections of the states", "program": "our DFT code", "known_error": "In our tests on 61 crystals, our DFT code and VASP agreed within 0.05 eV on a centre and 1 point on a share nine times in ten, but another choice of orbitals often changes a share by 10 to 60% of itself, and typically moves a centre by 0.1 eV, or by 0.3 for an early metal's d and 0.7 for a metal's p."}, "notes": ["Our DFT code projects the states on free atoms' orbitals, made orthogonal by Löwdin's method, and our own script averages over energy, so counts and shares are approximate.", "A shell's centre is the mean energy of the middle 80% of its filled states, over all its element's atoms, and its marks are the means around their 10% and 90% points. Its count includes its share of the bonds, so a formally empty shell has one too.", "Energies are from the Fermi level, and states are counted down to −12 eV, or −17 for La 5d, C 2p and S 3p. A shell may have gaps between its marks, so its centre is a mean and needn't be a level. Weight in a distant band can pull a mark far out, and the centre too.", "Densities of states are of both spins, and are converged to about 5%, except beside narrow peaks and in dips. Those at the Fermi level are averaged over about 0.1 eV, so beside a steep edge they take in its tail.", "The rest of the states lies in shells that aren't named, such as most elements' outer s, or in no orbital, as between the atoms. Most metals' empty p shells aren't projected on, so their neighbours' counts and shares take in part of that weight.", "The d shell of La is wide enough to take in part of the neighbours' states, so its weight in the filled states and at the Fermi level can be too high.", "The f shell of La is empty in the free atom, so its count is mixed in from other states, and its weight in the filled states and at the Fermi level depends much on the projection."], "values": {"filled_shells": {"La 5d": {"electrons_per_atom": 1.9, "centre_eV": null, "lower_mark_eV": null, "upper_mark_eV": -0.4}, "La 4f": {"electrons_per_atom": 0.2, "centre_eV": -2.5, "lower_mark_eV": -4.9, "upper_mark_eV": -0.2}, "C 2p": {"electrons_per_atom": 3.2, "centre_eV": -1.59, "lower_mark_eV": -1.9, "upper_mark_eV": -1.3}, "S 3p": {"electrons_per_atom": 4.6, "centre_eV": -4.34, "lower_mark_eV": -5.2, "upper_mark_eV": -3.7}}, "states_at_the_fermi_level_per_eV_per_atom": 0.39, "mean_states_per_eV_per_atom_in_ranges_from_the_fermi_level": {"−1.5 to 0 eV": 0.3, "−0.3 to 0 eV": 0.34, "0 to 0.3 eV": 0.38, "0 to 1.5 eV": 0.62}, "shares_at_the_fermi_level_percent": {"La 5d": 75, "La 4f": 12, "S 3p": 5, "C 2p": 4, "the rest": 4}, "states_at_the_fermi_level_per_eV_per_atom_of_its_element": {"La 5d": 0.58, "La 4f": 0.097, "C 2p": 0.11, "S 3p": 0.053}}, "structure": {"cell": {"a": 7.181, "b": 8.259, "c": 7.063, "beta": 109.5}, "sites": [["La", "4g", 0.2234, 0.1112, 0.0032], ["La", "4g", 0.2348, 0.3554, 0.4808], ["C", "2e", 0, 0.1322, 0.25], ["S", "2e", 0, 0.6246, 0.25], ["S", "2f", 0.5, 0.3759, 0.25], ["S", "2f", 0.5, 0.8742, 0.25]], "relaxed_in": "r²SCAN", "starting_structure": "a calculated one from the Alexandria database"}, "ground_state": {"method": "r²SCAN", "program": "our DFT code", "energy_above_hull_meV_per_atom": 4, "magnetic_order": "none"}, "notes_on_the_results": {"notes": ["Part of La 5d lies far down, among the s bands, which pull its lower mark down to −9.3 eV, and can pull its centre too, which comes out at −3.17 eV, so neither is given as a value.", "Within 1.5 eV of the Fermi level the density of states, per eV and atom and averaged over about 0.1 eV, is highest (1.12) at the lower end of that range. Within 1.5 eV of the Fermi level it is lowest (0.069) at −1.10 eV."]}, "run_times": {"this_property": ["Our DFT code, r²SCAN single point with density of states (16 atoms, 180 k-points, 800-point k-mesh for the density of states): 88 s on 16 vCPUs (AMD EPYC)."]}}